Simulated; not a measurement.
{"material": "amorphous Ga₀.₆Si₀.₄O₁.₄₆N₀.₁₆ on 4H-SiC", "family": "amorphous insulators on GaN and silicon carbide", "design": {"channel": "4H-SiC", "host": "Ga", "guest": "Si", "share": 0.4, "nitrogen": 0.1}, "what": "one periodic stack of amorphous Ga₀.₆Si₀.₄O₁.₄₆N₀.₁₆ and 4H-SiC(0001), with two interfaces", "formula": "Ga26C120H24N8O73Si137", "method": "Quenched from the melt with the learned potential PET-MAD, and partly relaxed in r²SCAN with the channel's inner planes held. The barriers use this stack's line-up, HSE06 edges for the channel, and dielectric-dependent PBE0 edges for the vibrating glass. The channel is two mirrored halves, whose backs are capped with hydrogen and face each other across a gap.", "check_against_measurements": {"summary": "Barriers for holes were compared with 18 photoemission values from three groups, mostly of simple oxides on GaN. A change of insulator within one group's values was 0.63 eV off, against 1.03 eV for predicting no change, but among the metal oxides alone it was hardly better than predicting no change. Barriers for electrons failed the same check (1.6 eV off, no better than no change), and oxynitrides, the interface's own dipole and the other properties are unchecked.", "properties": {"barrier for holes": {"bar": "missed, with an error in a change of 0.63 eV, where 0.5 was allowed and predicting no change gives 1.03", "least_change_taken_as_resolved": "0.65 eV"}}, "failed": {"barrier for electrons": "an error in a change of 1.63 eV, against a bar of 0.50 and 1.60 for predicting no change"}}, "known_limit": "Against 12 measured cases on GaN and SiC, ten of this method's conduction edges were within about 0.8 eV, as often high as low. MgO's was about 3 eV too low, and that of an oxide of Al and Ti 1.5 eV too high. So a change in the barrier for electrons between insulators was no better than predicting none.", "caveats": ["By our own rule, a cell is partly crystallised if its cations' strongest Bragg peak is over half a perfect crystal's. Glassy ones have 0.15 to 0.4 of it, and some lie between.", "The hybrid's gaps of these glasses can miss those of real films by about 2 eV either way. Silica's is 9.9 eV against a measured 8.9 (Afanas'ev and Stesmans, 2000), and MgO's barriers on GaN are 2.3 eV for holes and 0.1 for electrons, against a measured 1.2 and 2.8 (Supardan and colleagues, 2019)."], "quench_ps": 13.8, "partly_crystallised": false, "strongest_bragg_peak_of_the_cations": 0.17, "barriers_ev": {"electrons": -0.374, "holes": 2.947}, "r2scan_gap_at_one_k_point_ev": 1.681, "largest_force_left_ev_angstrom": 0.131, "structure_from_learned_potential": {"lattice_angstrom": [[9.228, 5.328, 0.0], [-9.228, 5.328, 0.0], [0.0, 0.0, 45.712]], "sites_fractional": [["Si", 0.9919, 0.4956, 0.5972], ["Si", 0.1686, 0.8367, 0.5993], ["Si", 0.0014, 0.0094, 0.5999], ["Si", 0.1679, 0.3412, 0.5997], ["Si", 0.3346, 0.6683, 0.5985], ["Si", 0.3323, 0.1674, 0.6013], ["Si", 0.5038, 0.5038, 0.6015], ["Si", 0.6647, 0.8365, 0.6003], ["Si", 0.4978, 0.0029, 0.5978], ["Si", 0.6674, 0.3417, 0.6017], ["Si", 0.8386, 0.6739, 0.5984], ["Si", 0.825, 0.1626, 0.5989], ["C", 0.1649, 0.6659, 0.5863], ["C", 0.3324, 0.0024, 0.5854], ["C", 0.1695, 0.1745, 0.5864], ["C", 0.3362, 0.5032, 0.5863], ["C", 0.4985, 0.8347, 0.5852], ["C", 0.4988, 0.3353, 0.5871], ["C", 0.6672, 0.6711, 0.5863], ["C", 0.8307, 0.0001, 0.5856], ["C", 0.6649, 0.1722, 0.5859], ["C", 0.8319, 0.5029, 0.5846], ["C", 0.0051, 0.8423, 0.586], ["C", 0.9966, 0.3295, 0.5856], ["Si", 0.1664, 0.6668, 0.5444], ["Si", 0.3331, 0.0008, 0.5444], ["Si", 0.1676, 0.1685, 0.5449], ["Si", 0.3344, 0.5001, 0.5446], ["Si", 0.4999, 0.8332, 0.5441], ["Si", 0.4998, 0.3337, 0.5454], ["Si", 0.6664, 0.6674, 0.5449], ["Si", 0.8327, 0.9995, 0.5445], ["Si", 0.6664, 0.1684, 0.5446], ["Si", 0.8323, 0.4999, 0.5441], ["Si", 0.0011, 0.8353, 0.5446], ["Si", 0.9991, 0.3316, 0.5442], ["C", 0.1667, 0.5, 0.5308], ["C", 0.3333, 0.8333, 0.5308], ["C", 0.1667, 1.0, 0.5308], ["C", 0.3333, 0.3333, 0.5308], ["C", 0.5, 0.6667, 0.5308], ["C", 0.5, 0.1667, 0.5308], ["C", 0.6667, 0.5, 0.5308], ["C", 0.8333, 0.8333, 0.5308], ["C", 0.6667, 1.0, 0.5308], ["C", 0.8333, 0.3333, 0.5308], ["C", 0.0, 0.6667, 0.5308], ["C", 0.0, 0.1667, 0.5308], ["Si", 0.1667, 0.5, 0.4893], ["Si", 0.3333, 0.8333, 0.4893], ["Si", 0.1667, 1.0, 0.4893], ["Si", 0.3333, 0.3333, 0.4893], ["Si", 0.5, 0.6667, 0.4893], ["Si", 0.5, 0.1667, 0.4893], ["Si", 0.6667, 0.5, 0.4893], ["Si", 0.8333, 0.8333, 0.4893], ["Si", 0.6667, 1.0, 0.4893], ["Si", 0.8333, 0.3333, 0.4893], ["Si", 0.0, 0.6667, 0.4893], ["Si", 0.0, 0.1667, 0.4893], ["C", 0.1667, 0.6667, 0.4755], ["C", 0.3333, 0.0, 0.4755], ["C", 0.1667, 0.1667, 0.4755], ["C", 0.3333, 0.5, 0.4755], ["C", 0.5, 0.8333, 0.4755], ["C", 0.5, 0.3333, 0.4755], ["C", 0.6667, 0.6667, 0.4755], ["C", 0.8333, 0.0, 0.4755], ["C", 0.6667, 0.1667, 0.4755], ["C", 0.8333, 0.5, 0.4755], ["C", 0.0, 0.8333, 0.4755], ["C", 0.0, 0.3333, 0.4755], ["Si", 0.1667, 0.6667, 0.4342], ["Si", 0.3333, 0.0, 0.4342], ["Si", 0.1667, 0.1667, 0.4342], ["Si", 0.3333, 0.5, 0.4342], ["Si", 0.5, 0.8333, 0.4342], ["Si", 0.5, 0.3333, 0.4342], ["Si", 0.6667, 0.6667, 0.4342], ["Si", 0.8333, 0.0, 0.4342], ["Si", 0.6667, 0.1667, 0.4342], ["Si", 0.8333, 0.5, 0.4342], ["Si", 0.0, 0.8333, 0.4342], ["Si", 0.0, 0.3333, 0.4342], ["C", 1.0, 0.5, 0.4206], ["C", 0.1667, 0.8333, 0.4206], ["C", 0.0, 0.0, 0.4206], ["C", 0.1667, 0.3333, 0.4206], ["C", 0.3333, 0.6667, 0.4206], ["C", 0.3333, 0.1667, 0.4206], ["C", 0.5, 0.5, 0.4206], ["C", 0.6667, 0.8333, 0.4206], ["C", 0.5, 1.0, 0.4206], ["C", 0.6667, 0.3333, 0.4206], ["C", 0.8333, 0.6667, 0.4206], ["C", 0.8333, 0.1667, 0.4206], ["Si", 1.0, 0.5, 0.3792], ["Si", 0.1667, 0.8333, 0.3792], ["Si", 0.0, 0.0, 0.3792], ["Si", 0.1667, 0.3333, 0.3792], ["Si", 0.3333, 0.6667, 0.3792], ["Si", 0.3333, 0.1667, 0.3792], ["Si", 0.5, 0.5, 0.3792], ["Si", 0.6667, 0.8333, 0.3792], ["Si", 0.5, 1.0, 0.3792], ["Si", 0.6667, 0.3333, 0.3792], ["Si", 0.8333, 0.6667, 0.3792], ["Si", 0.8333, 0.1667, 0.3792], ["C", 0.1667, 0.6667, 0.3654], ["C", 0.3333, 0.0, 0.3654], ["C", 0.1667, 0.1667, 0.3654], ["C", 0.3333, 0.5, 0.3654], ["C", 0.5, 0.8333, 0.3654], ["C", 0.5, 0.3333, 0.3654], ["C", 0.6667, 0.6667, 0.3654], ["C", 0.8333, 0.0, 0.3654], ["C", 0.6667, 0.1667, 0.3654], ["C", 0.8333, 0.5, 0.3654], ["C", 0.0, 0.8333, 0.3654], ["C", 0.0, 0.3333, 0.3654], ["H", 0.1667, 0.6667, 0.342], ["H", 0.3333, 0.0, 0.342], ["H", 0.1667, 0.1667, 0.342], ["H", 0.3333, 0.5, 0.342], ["H", 0.5, 0.8333, 0.342], ["H", 0.5, 0.3333, 0.342], ["H", 0.6667, 0.6667, 0.342], ["H", 0.8333, 0.0, 0.342], ["H", 0.6667, 0.1667, 0.342], ["H", 0.8333, 0.5, 0.342], ["H", 0.0, 0.8333, 0.342], ["H", 0.0, 0.3333, 0.342], ["Si", 0.0028, 0.5013, 0.9993], ["Si", 0.1666, 0.8386, 0.0001], ["Si", 0.9998, 0.0017, 0.001], ["Si", 0.1626, 0.3334, 0.0002], ["Si", 0.3395, 0.6687, 0.0014], ["Si", 0.33, 0.1708, 0.9988], ["Si", 0.5079, 0.5, 0.9973], ["Si", 0.6645, 0.8364, 0.0012], ["Si", 0.4987, 0.0015, 0.9987], ["Si", 0.6703, 0.3383, 0.9994], ["Si", 0.8356, 0.673, 0.0002], ["Si", 0.8314, 0.1694, 0.0002], ["C", 0.1694, 0.6689, 0.0126], ["C", 0.334, 0.0039, 0.0129], ["C", 0.165, 0.1694, 0.0144], ["C", 0.337, 0.499, 0.0121], ["C", 0.5001, 0.8367, 0.0144], ["C", 0.5023, 0.3352, 0.013], ["C", 0.6659, 0.6685, 0.0136], ["C", 0.8313, 0.0018, 0.0142], ["C", 0.6642, 0.1687, 0.0132], ["C", 0.8377, 0.5047, 0.0129], ["C", 0.001, 0.8354, 0.0148], ["C", 0.999, 0.3361, 0.0143], ["Si", 0.1667, 0.6668, 0.0548], ["Si", 0.3336, 0.0011, 0.0545], ["Si", 0.1664, 0.1671, 0.0551], ["Si", 0.3346, 0.4992, 0.0545], ["Si", 0.5002, 0.8342, 0.0554], ["Si", 0.5003, 0.3337, 0.0544], ["Si", 0.6662, 0.6666, 0.0549], ["Si", 0.833, 0.0003, 0.0552], ["Si", 0.6657, 0.167, 0.0547], ["Si", 0.8343, 0.5007, 0.0547], ["Si", 0.0002, 0.8337, 0.0554], ["Si", 0.9996, 0.3336, 0.0552], ["C", 0.1667, 0.5, 0.0687], ["C", 0.3333, 0.8333, 0.0687], ["C", 0.1667, 1.0, 0.0687], ["C", 0.3333, 0.3333, 0.0687], ["C", 0.5, 0.6667, 0.0687], ["C", 0.5, 0.1667, 0.0687], ["C", 0.6667, 0.5, 0.0687], ["C", 0.8333, 0.8333, 0.0687], ["C", 0.6667, 1.0, 0.0687], ["C", 0.8333, 0.3333, 0.0687], ["C", 0.0, 0.6667, 0.0687], ["C", 0.0, 0.1667, 0.0687], ["Si", 0.1667, 0.5, 0.1102], ["Si", 0.3333, 0.8333, 0.1102], ["Si", 0.1667, 1.0, 0.1102], ["Si", 0.3333, 0.3333, 0.1102], ["Si", 0.5, 0.6667, 0.1102], ["Si", 0.5, 0.1667, 0.1102], ["Si", 0.6667, 0.5, 0.1102], ["Si", 0.8333, 0.8333, 0.1102], ["Si", 0.6667, 1.0, 0.1102], ["Si", 0.8333, 0.3333, 0.1102], ["Si", 0.0, 0.6667, 0.1102], ["Si", 0.0, 0.1667, 0.1102], ["C", 0.1667, 0.6667, 0.124], ["C", 0.3333, 0.0, 0.124], ["C", 0.1667, 0.1667, 0.124], ["C", 0.3333, 0.5, 0.124], ["C", 0.5, 0.8333, 0.124], ["C", 0.5, 0.3333, 0.124], ["C", 0.6667, 0.6667, 0.124], ["C", 0.8333, 0.0, 0.124], ["C", 0.6667, 0.1667, 0.124], ["C", 0.8333, 0.5, 0.124], ["C", 0.0, 0.8333, 0.124], ["C", 0.0, 0.3333, 0.124], ["Si", 0.1667, 0.6667, 0.1653], ["Si", 0.3333, 0.0, 0.1653], ["Si", 0.1667, 0.1667, 0.1653], ["Si", 0.3333, 0.5, 0.1653], ["Si", 0.5, 0.8333, 0.1653], ["Si", 0.5, 0.3333, 0.1653], ["Si", 0.6667, 0.6667, 0.1653], ["Si", 0.8333, 0.0, 0.1653], ["Si", 0.6667, 0.1667, 0.1653], ["Si", 0.8333, 0.5, 0.1653], ["Si", 0.0, 0.8333, 0.1653], ["Si", 0.0, 0.3333, 0.1653], ["C", 1.0, 0.5, 0.1789], ["C", 0.1667, 0.8333, 0.1789], ["C", 0.0, 0.0, 0.1789], ["C", 0.1667, 0.3333, 0.1789], ["C", 0.3333, 0.6667, 0.1789], ["C", 0.3333, 0.1667, 0.1789], ["C", 0.5, 0.5, 0.1789], ["C", 0.6667, 0.8333, 0.1789], ["C", 0.5, 1.0, 0.1789], ["C", 0.6667, 0.3333, 0.1789], ["C", 0.8333, 0.6667, 0.1789], ["C", 0.8333, 0.1667, 0.1789], ["Si", 1.0, 0.5, 0.2203], ["Si", 0.1667, 0.8333, 0.2203], ["Si", 0.0, 0.0, 0.2203], ["Si", 0.1667, 0.3333, 0.2203], ["Si", 0.3333, 0.6667, 0.2203], ["Si", 0.3333, 0.1667, 0.2203], ["Si", 0.5, 0.5, 0.2203], ["Si", 0.6667, 0.8333, 0.2203], ["Si", 0.5, 1.0, 0.2203], ["Si", 0.6667, 0.3333, 0.2203], ["Si", 0.8333, 0.6667, 0.2203], ["Si", 0.8333, 0.1667, 0.2203], ["C", 0.1667, 0.6667, 0.2341], ["C", 0.3333, 0.0, 0.2341], ["C", 0.1667, 0.1667, 0.2341], ["C", 0.3333, 0.5, 0.2341], ["C", 0.5, 0.8333, 0.2341], ["C", 0.5, 0.3333, 0.2341], ["C", 0.6667, 0.6667, 0.2341], ["C", 0.8333, 0.0, 0.2341], ["C", 0.6667, 0.1667, 0.2341], ["C", 0.8333, 0.5, 0.2341], ["C", 0.0, 0.8333, 0.2341], ["C", 0.0, 0.3333, 0.2341], ["H", 0.1667, 0.6667, 0.2575], ["H", 0.3333, 0.0, 0.2575], ["H", 0.1667, 0.1667, 0.2575], ["H", 0.3333, 0.5, 0.2575], ["H", 0.5, 0.8333, 0.2575], ["H", 0.5, 0.3333, 0.2575], ["H", 0.6667, 0.6667, 0.2575], ["H", 0.8333, 0.0, 0.2575], ["H", 0.6667, 0.1667, 0.2575], ["H", 0.8333, 0.5, 0.2575], ["H", 0.0, 0.8333, 0.2575], ["H", 0.0, 0.3333, 0.2575], ["O", 0.1868, 0.8406, 0.6353], ["Ga", 0.9895, 0.1112, 0.6682], ["O", 0.8087, 0.8207, 0.9086], ["O", 0.8373, 0.9825, 0.689], ["O", 0.8234, 0.1783, 0.9652], ["Si", 0.2912, 0.5401, 0.7296], ["Ga", 0.9817, 0.5466, 0.8149], ["O", 0.8647, 0.6967, 0.8659], ["O", 0.2931, 0.0154, 0.9177], ["N", 0.9921, 0.9958, 0.9642], ["Ga", 0.5626, 0.895, 0.7617], ["Ga", 0.1601, 0.3764, 0.8238], ["Si", 0.6286, 0.4411, 0.9407], ["O", 0.2034, 0.6349, 0.8625], ["O", 0.323, 0.2645, 0.8545], ["Ga", 0.0208, 0.2889, 0.7641], ["Ga", 0.2388, 0.7382, 0.6578], ["O", 0.5066, 0.9966, 0.6336], ["Ga", 0.4967, 0.8418, 0.9419], ["O", 0.4059, 0.6382, 0.7559], ["Si", 0.3578, 0.1819, 0.9288], ["N", 0.2711, 0.1395, 0.7497], ["O", 0.9711, 0.16, 0.9176], ["O", 0.8891, 0.4176, 0.7119], ["O", 0.6273, 0.753, 0.8473], ["O", 0.9759, 0.4664, 0.6325], ["O", 0.1698, 0.3798, 0.6365], ["O", 0.9807, 0.2753, 0.6772], ["O", 0.6151, 0.2531, 0.7329], ["O", 0.0354, 0.7059, 0.7123], ["Ga", 0.1167, 0.1631, 0.9456], ["O", 0.0172, 0.4967, 0.962], ["O", 0.3243, 0.1508, 0.6365], ["O", 0.0277, 0.7713, 0.9134], ["O", 0.1409, 0.3316, 0.9642], ["O", 0.0815, 0.7466, 0.8237], ["O", 0.6568, 0.8366, 0.9643], ["Si", 0.4488, 0.4331, 0.8502], ["O", 0.6009, 0.4323, 0.8496], ["Ga", 0.2273, 0.3597, 0.8908], ["Ga", 0.6889, 0.8561, 0.8833], ["O", 0.8797, 0.3357, 0.9021], ["N", 0.3698, 0.515, 0.8268], ["O", 0.1114, 0.555, 0.6766], ["Ga", 0.1951, 0.5907, 0.9421], ["O", 0.4938, 0.9849, 0.9631], ["Si", 0.6957, 0.8088, 0.8125], ["O", 0.79, 0.5094, 0.7532], ["O", 0.0456, 0.8872, 0.6773], ["O", 0.1558, 0.2588, 0.7912], ["Ga", 0.6983, 0.5365, 0.654], ["Ga", 0.1605, 0.1818, 0.7252], ["O", 0.8663, 0.8739, 0.8131], ["Ga", 0.9696, 0.8322, 0.8381], ["Si", 0.2963, 0.2246, 0.7825], ["Si", 0.7158, 0.3789, 0.8393], ["O", 0.6866, 0.3638, 0.9636], ["O", 0.9011, 0.8432, 0.7269], ["Ga", 0.6127, 0.0204, 0.8336], ["O", 0.4194, 0.5092, 0.8796], ["Ga", 0.4248, 0.1341, 0.7339], ["O", 0.744, 0.5502, 0.9159], ["N", 0.5177, 0.5165, 0.6391], ["Ga", 0.2208, 0.0384, 0.6671], ["Si", 0.6485, 0.0025, 0.6494], ["O", 0.6844, 0.8914, 0.7365], ["Ga", 0.9447, 0.3043, 0.9386], ["Si", 0.2499, 0.096, 0.8431], ["Si", 0.458, 0.9555, 0.7], ["Si", 0.0424, 0.5629, 0.7097], ["Ga", 0.251, 0.8186, 0.8484], ["N", 0.6323, 0.9208, 0.8001], ["O", 0.7775, 0.4749, 0.8086], ["O", 0.3583, 0.6712, 0.9649], ["Si", 0.7817, 0.3625, 0.7405], ["O", 0.5289, 0.8042, 0.9047], ["O", 0.1588, 0.8353, 0.9646], ["O", 0.7964, 0.1388, 0.6351], ["O", 0.8882, 0.4545, 0.8515], ["O", 0.6386, 0.6633, 0.7914], ["O", 0.3337, 0.6628, 0.6357], ["Ga", 0.9074, 0.1868, 0.882], ["O", 0.1919, 0.3675, 0.7393], ["O", 0.779, 0.6268, 0.6885], ["O", 0.8505, 0.2875, 0.7616], ["O", 0.4387, 0.8512, 0.8452], ["O", 0.6761, 0.3645, 0.6368], ["O", 0.7505, 0.0342, 0.8648], ["O", 0.1656, 0.5825, 0.7323], ["O", 0.359, 0.5405, 0.6981], ["O", 0.2664, 0.7631, 0.9221], ["O", 0.8487, 0.6777, 0.6329], ["O", 0.3504, 0.7953, 0.6894], ["Si", 0.0475, 0.4051, 0.6552], ["O", 0.6539, 0.8601, 0.6364], ["Ga", 0.6597, 0.4934, 0.7797], ["O", 0.5377, 0.4994, 0.961], ["Ga", 0.039, 0.471, 0.8785], ["N", 0.3096, 0.1817, 0.963], ["O", 0.4645, 0.9614, 0.7369], ["O", 0.1581, 0.4646, 0.9126], ["O", 0.9694, 0.1115, 0.7398], ["O", 0.8283, 0.6852, 0.9649], ["Ga", 0.4358, 0.5452, 0.7871], ["Ga", 0.407, 0.668, 0.8561], ["Ga", 0.8272, 0.8471, 0.9496], ["O", 0.3772, 0.0536, 0.695], ["O", 0.0709, 0.4514, 0.7998], ["O", 0.6431, 0.2066, 0.8362], ["O", 0.0825, 0.0145, 0.8523], ["N", 0.0802, 0.3219, 0.8615], ["N", 0.4581, 0.3822, 0.7833], ["Ga", 0.3923, 0.5462, 0.6597], ["O", 0.0105, 0.0368, 0.6344], ["O", 0.32, 0.0065, 0.8566], ["Si", 0.186, 0.8541, 0.9298], ["O", 0.2446, 0.2265, 0.9124], ["Si", 0.931, 0.7644, 0.6991], ["Si", 0.8422, 0.9566, 0.7234], ["Si", 0.8633, 0.7006, 0.9007], ["O", 0.6125, 0.0174, 0.6834], ["O", 0.5183, 0.3057, 0.9192], ["O", 0.2796, 0.11, 0.808], ["O", 0.1739, 0.1717, 0.686]]}, "structure_after_r2scan": {"lattice_angstrom": [[9.228, 5.328, 0.0], [-9.228, 5.328, 0.0], [0.0, 0.0, 45.712]], "sites_fractional": [["Si", 0.9929, 0.4951, 0.5976], ["Si", 0.1695, 0.8347, 0.5995], ["Si", 0.0011, 0.0053, 0.6004], ["Si", 0.1677, 0.3392, 0.5993], ["Si", 0.3338, 0.6669, 0.5987], ["Si", 0.3318, 0.1649, 0.6015], ["Si", 0.5052, 0.5013, 0.601], ["Si", 0.6648, 0.8344, 0.5999], ["Si", 0.4981, 0.0012, 0.5977], ["Si", 0.6672, 0.338, 0.6012], ["Si", 0.8377, 0.6717, 0.5988], ["Si", 0.8257, 0.1609, 0.5987], ["C", 0.1647, 0.6645, 0.5864], ["C", 0.3326, 0.0008, 0.5855], ["C", 0.1682, 0.1719, 0.5869], ["C", 0.3362, 0.5018, 0.5865], ["C", 0.4982, 0.8329, 0.5852], ["C", 0.4985, 0.3323, 0.5868], ["C", 0.6676, 0.6695, 0.5861], ["C", 0.8322, 0.9987, 0.5857], ["C", 0.6654, 0.1697, 0.5857], ["C", 0.8325, 0.5015, 0.5849], ["C", 0.0051, 0.8395, 0.5864], ["C", 0.9967, 0.329, 0.5859], ["Si", 0.1663, 0.6666, 0.5445], ["Si", 0.3332, 0.0005, 0.5444], ["Si", 0.1673, 0.1681, 0.545], ["Si", 0.3345, 0.5, 0.5446], ["Si", 0.4997, 0.8327, 0.5442], ["Si", 0.4997, 0.3329, 0.5453], ["Si", 0.6666, 0.6673, 0.5448], ["Si", 0.8331, 0.9992, 0.5445], ["Si", 0.6664, 0.1679, 0.5445], ["Si", 0.8326, 0.4999, 0.5442], ["Si", 0.0012, 0.8348, 0.5448], ["Si", 0.999, 0.3314, 0.5442], ["C", 0.1667, 0.5, 0.5308], ["C", 0.3333, 0.8333, 0.5308], ["C", 0.1667, 1.0, 0.5308], ["C", 0.3333, 0.3333, 0.5308], ["C", 0.5, 0.6667, 0.5308], ["C", 0.5, 0.1667, 0.5308], ["C", 0.6667, 0.5, 0.5308], ["C", 0.8333, 0.8333, 0.5308], ["C", 0.6667, 1.0, 0.5308], ["C", 0.8333, 0.3333, 0.5308], ["C", 0.0, 0.6667, 0.5308], ["C", 0.0, 0.1667, 0.5308], ["Si", 0.1667, 0.5, 0.4893], ["Si", 0.3333, 0.8333, 0.4893], ["Si", 0.1667, 1.0, 0.4893], ["Si", 0.3333, 0.3333, 0.4893], ["Si", 0.5, 0.6667, 0.4893], ["Si", 0.5, 0.1667, 0.4893], ["Si", 0.6667, 0.5, 0.4893], ["Si", 0.8333, 0.8333, 0.4893], ["Si", 0.6667, 1.0, 0.4893], ["Si", 0.8333, 0.3333, 0.4893], ["Si", 0.0, 0.6667, 0.4893], ["Si", 0.0, 0.1667, 0.4893], ["C", 0.1667, 0.6667, 0.4755], ["C", 0.3333, 0.0, 0.4755], ["C", 0.1667, 0.1667, 0.4755], ["C", 0.3333, 0.5, 0.4755], ["C", 0.5, 0.8333, 0.4755], ["C", 0.5, 0.3333, 0.4755], ["C", 0.6667, 0.6667, 0.4755], ["C", 0.8333, 0.0, 0.4755], ["C", 0.6667, 0.1667, 0.4755], ["C", 0.8333, 0.5, 0.4755], ["C", 0.0, 0.8333, 0.4755], ["C", 0.0, 0.3333, 0.4755], ["Si", 0.1667, 0.6667, 0.4342], ["Si", 0.3333, 0.0, 0.4342], ["Si", 0.1667, 0.1667, 0.4342], ["Si", 0.3333, 0.5, 0.4342], ["Si", 0.5, 0.8333, 0.4342], ["Si", 0.5, 0.3333, 0.4342], ["Si", 0.6667, 0.6667, 0.4342], ["Si", 0.8333, 0.0, 0.4342], ["Si", 0.6667, 0.1667, 0.4342], ["Si", 0.8333, 0.5, 0.4342], ["Si", 0.0, 0.8333, 0.4342], ["Si", 0.0, 0.3333, 0.4342], ["C", 1.0, 0.5, 0.4206], ["C", 0.1667, 0.8333, 0.4206], ["C", 0.0, 0.0, 0.4206], ["C", 0.1667, 0.3333, 0.4206], ["C", 0.3333, 0.6667, 0.4206], ["C", 0.3333, 0.1667, 0.4206], ["C", 0.5, 0.5, 0.4206], ["C", 0.6667, 0.8333, 0.4206], ["C", 0.5, 1.0, 0.4206], ["C", 0.6667, 0.3333, 0.4206], ["C", 0.8333, 0.6667, 0.4206], ["C", 0.8333, 0.1667, 0.4206], ["Si", 1.0, 0.5, 0.3792], ["Si", 0.1667, 0.8333, 0.3792], ["Si", 0.0, 0.0, 0.3792], ["Si", 0.1667, 0.3333, 0.3792], ["Si", 0.3333, 0.6667, 0.3792], ["Si", 0.3333, 0.1667, 0.3792], ["Si", 0.5, 0.5, 0.3792], ["Si", 0.6667, 0.8333, 0.3792], ["Si", 0.5, 1.0, 0.3792], ["Si", 0.6667, 0.3333, 0.3792], ["Si", 0.8333, 0.6667, 0.3792], ["Si", 0.8333, 0.1667, 0.3792], ["C", 0.1667, 0.6667, 0.3654], ["C", 0.3333, 0.0, 0.3654], ["C", 0.1667, 0.1667, 0.3654], ["C", 0.3333, 0.5, 0.3654], ["C", 0.5, 0.8333, 0.3654], ["C", 0.5, 0.3333, 0.3654], ["C", 0.6667, 0.6667, 0.3654], ["C", 0.8333, 0.0, 0.3654], ["C", 0.6667, 0.1667, 0.3654], ["C", 0.8333, 0.5, 0.3654], ["C", 0.0, 0.8333, 0.3654], ["C", 0.0, 0.3333, 0.3654], ["H", 0.1667, 0.6667, 0.342], ["H", 0.3333, 0.0, 0.342], ["H", 0.1667, 0.1667, 0.342], ["H", 0.3333, 0.5, 0.342], ["H", 0.5, 0.8333, 0.342], ["H", 0.5, 0.3333, 0.342], ["H", 0.6667, 0.6667, 0.342], ["H", 0.8333, 0.0, 0.342], ["H", 0.6667, 0.1667, 0.342], ["H", 0.8333, 0.5, 0.342], ["H", 0.0, 0.8333, 0.342], ["H", 0.0, 0.3333, 0.342], ["Si", 0.0024, 0.4973, 0.9992], ["Si", 0.1659, 0.8334, 0.9999], ["Si", 0.9986, 0.9969, 0.0013], ["Si", 0.1608, 0.3287, 0.0], ["Si", 0.3372, 0.6667, 0.0007], ["Si", 0.3296, 0.1663, 0.9989], ["Si", 0.5067, 0.4962, 0.9973], ["Si", 0.6655, 0.8324, 0.002], ["Si", 0.4987, 0.9989, 0.9991], ["Si", 0.6695, 0.3346, 0.9999], ["Si", 0.8347, 0.6684, 0.0005], ["Si", 0.8294, 0.1644, 0.0006], ["C", 0.1683, 0.6655, 0.0127], ["C", 0.3328, 0.9997, 0.0128], ["C", 0.1649, 0.1662, 0.0143], ["C", 0.3355, 0.4967, 0.0112], ["C", 0.4996, 0.833, 0.0141], ["C", 0.501, 0.3315, 0.0131], ["C", 0.6651, 0.6645, 0.0138], ["C", 0.8312, 0.9985, 0.0146], ["C", 0.6637, 0.1657, 0.0136], ["C", 0.8373, 0.5011, 0.0129], ["C", 0.001, 0.8314, 0.0147], ["C", 0.9981, 0.3321, 0.0142], ["Si", 0.1665, 0.6662, 0.0547], ["Si", 0.3333, 0.0003, 0.0545], ["Si", 0.1662, 0.1665, 0.0551], ["Si", 0.3343, 0.4989, 0.0542], ["Si", 0.4999, 0.8335, 0.0553], ["Si", 0.5, 0.333, 0.0545], ["Si", 0.6659, 0.6657, 0.055], ["Si", 0.833, 0.9998, 0.0554], ["Si", 0.6654, 0.1664, 0.0549], ["Si", 0.8346, 0.5003, 0.0547], ["Si", 0.0003, 0.8329, 0.0553], ["Si", 0.9994, 0.333, 0.0552], ["C", 0.1667, 0.5, 0.0687], ["C", 0.3333, 0.8333, 0.0687], ["C", 0.1667, 1.0, 0.0687], ["C", 0.3333, 0.3333, 0.0687], ["C", 0.5, 0.6667, 0.0687], ["C", 0.5, 0.1667, 0.0687], ["C", 0.6667, 0.5, 0.0687], ["C", 0.8333, 0.8333, 0.0687], ["C", 0.6667, 1.0, 0.0687], ["C", 0.8333, 0.3333, 0.0687], ["C", 0.0, 0.6667, 0.0687], ["C", 0.0, 0.1667, 0.0687], ["Si", 0.1667, 0.5, 0.1102], ["Si", 0.3333, 0.8333, 0.1102], ["Si", 0.1667, 1.0, 0.1102], ["Si", 0.3333, 0.3333, 0.1102], ["Si", 0.5, 0.6667, 0.1102], ["Si", 0.5, 0.1667, 0.1102], ["Si", 0.6667, 0.5, 0.1102], ["Si", 0.8333, 0.8333, 0.1102], ["Si", 0.6667, 1.0, 0.1102], ["Si", 0.8333, 0.3333, 0.1102], ["Si", 0.0, 0.6667, 0.1102], ["Si", 0.0, 0.1667, 0.1102], ["C", 0.1667, 0.6667, 0.124], ["C", 0.3333, 0.0, 0.124], ["C", 0.1667, 0.1667, 0.124], ["C", 0.3333, 0.5, 0.124], ["C", 0.5, 0.8333, 0.124], ["C", 0.5, 0.3333, 0.124], ["C", 0.6667, 0.6667, 0.124], ["C", 0.8333, 0.0, 0.124], ["C", 0.6667, 0.1667, 0.124], ["C", 0.8333, 0.5, 0.124], ["C", 0.0, 0.8333, 0.124], ["C", 0.0, 0.3333, 0.124], ["Si", 0.1667, 0.6667, 0.1653], ["Si", 0.3333, 0.0, 0.1653], ["Si", 0.1667, 0.1667, 0.1653], ["Si", 0.3333, 0.5, 0.1653], ["Si", 0.5, 0.8333, 0.1653], ["Si", 0.5, 0.3333, 0.1653], ["Si", 0.6667, 0.6667, 0.1653], ["Si", 0.8333, 0.0, 0.1653], ["Si", 0.6667, 0.1667, 0.1653], ["Si", 0.8333, 0.5, 0.1653], ["Si", 0.0, 0.8333, 0.1653], ["Si", 0.0, 0.3333, 0.1653], ["C", 1.0, 0.5, 0.1789], ["C", 0.1667, 0.8333, 0.1789], ["C", 0.0, 0.0, 0.1789], ["C", 0.1667, 0.3333, 0.1789], ["C", 0.3333, 0.6667, 0.1789], ["C", 0.3333, 0.1667, 0.1789], ["C", 0.5, 0.5, 0.1789], ["C", 0.6667, 0.8333, 0.1789], ["C", 0.5, 1.0, 0.1789], ["C", 0.6667, 0.3333, 0.1789], ["C", 0.8333, 0.6667, 0.1789], ["C", 0.8333, 0.1667, 0.1789], ["Si", 1.0, 0.5, 0.2203], ["Si", 0.1667, 0.8333, 0.2203], ["Si", 0.0, 0.0, 0.2203], ["Si", 0.1667, 0.3333, 0.2203], ["Si", 0.3333, 0.6667, 0.2203], ["Si", 0.3333, 0.1667, 0.2203], ["Si", 0.5, 0.5, 0.2203], ["Si", 0.6667, 0.8333, 0.2203], ["Si", 0.5, 1.0, 0.2203], ["Si", 0.6667, 0.3333, 0.2203], ["Si", 0.8333, 0.6667, 0.2203], ["Si", 0.8333, 0.1667, 0.2203], ["C", 0.1667, 0.6667, 0.2341], ["C", 0.3333, 0.0, 0.2341], ["C", 0.1667, 0.1667, 0.2341], ["C", 0.3333, 0.5, 0.2341], ["C", 0.5, 0.8333, 0.2341], ["C", 0.5, 0.3333, 0.2341], ["C", 0.6667, 0.6667, 0.2341], ["C", 0.8333, 0.0, 0.2341], ["C", 0.6667, 0.1667, 0.2341], ["C", 0.8333, 0.5, 0.2341], ["C", 0.0, 0.8333, 0.2341], ["C", 0.0, 0.3333, 0.2341], ["H", 0.1667, 0.6667, 0.2575], ["H", 0.3333, 0.0, 0.2575], ["H", 0.1667, 0.1667, 0.2575], ["H", 0.3333, 0.5, 0.2575], ["H", 0.5, 0.8333, 0.2575], ["H", 0.5, 0.3333, 0.2575], ["H", 0.6667, 0.6667, 0.2575], ["H", 0.8333, 0.0, 0.2575], ["H", 0.6667, 0.1667, 0.2575], ["H", 0.8333, 0.5, 0.2575], ["H", 0.0, 0.8333, 0.2575], ["H", 0.0, 0.3333, 0.2575], ["O", 0.1925, 0.8397, 0.6358], ["Ga", 0.9843, 0.1033, 0.6683], ["O", 0.7809, 0.7993, 0.9086], ["O", 0.8413, 0.9707, 0.6904], ["O", 0.8178, 0.1665, 0.9656], ["Si", 0.2856, 0.5039, 0.7274], ["Ga", 0.9786, 0.5236, 0.8167], ["O", 0.8633, 0.6807, 0.8667], ["O", 0.2956, 0.001, 0.9184], ["N", 0.992, 0.9882, 0.9645], ["Ga", 0.6451, 0.9942, 0.7626], ["Ga", 0.1497, 0.3485, 0.8234], ["Si", 0.6259, 0.4315, 0.9412], ["O", 0.1974, 0.6084, 0.858], ["O", 0.3169, 0.2423, 0.8518], ["Ga", 0.002, 0.2575, 0.7643], ["Ga", 0.24, 0.7346, 0.6594], ["O", 0.5077, 0.9956, 0.6336], ["Ga", 0.5135, 0.8453, 0.9445], ["O", 0.4155, 0.5647, 0.7501], ["Si", 0.3586, 0.1685, 0.9289], ["N", 0.2906, 0.1522, 0.7488], ["O", 0.972, 0.1449, 0.9187], ["O", 0.9218, 0.3975, 0.7214], ["O", 0.623, 0.7445, 0.8466], ["O", 0.9821, 0.4692, 0.6333], ["O", 0.1709, 0.3772, 0.6371], ["O", 0.9783, 0.2685, 0.6769], ["O", 0.6231, 0.2644, 0.724], ["O", 0.0234, 0.6795, 0.7198], ["Ga", 0.1208, 0.1524, 0.9458], ["O", 0.0195, 0.4883, 0.9621], ["O", 0.3189, 0.1456, 0.6366], ["O", 0.0087, 0.7949, 0.916], ["O", 0.1354, 0.3192, 0.9638], ["O", 0.0759, 0.724, 0.8236], ["O", 0.6608, 0.8308, 0.9649], ["Si", 0.4434, 0.4096, 0.8465], ["O", 0.5978, 0.4153, 0.8519], ["Ga", 0.2321, 0.3465, 0.8903], ["Ga", 0.6678, 0.8414, 0.884], ["O", 0.8894, 0.3261, 0.904], ["N", 0.3579, 0.4936, 0.8246], ["O", 0.1059, 0.5495, 0.6789], ["Ga", 0.192, 0.5863, 0.9403], ["O", 0.4962, 0.9846, 0.9634], ["Si", 0.6955, 0.8019, 0.8119], ["O", 0.7879, 0.4742, 0.758], ["O", 0.0556, 0.8539, 0.6803], ["O", 0.1597, 0.2413, 0.7907], ["Ga", 0.6958, 0.5255, 0.6537], ["Ga", 0.1539, 0.1616, 0.7258], ["O", 0.8639, 0.8541, 0.8123], ["Ga", 0.9633, 0.81, 0.8378], ["Si", 0.2989, 0.2054, 0.784], ["Si", 0.7146, 0.3652, 0.8419], ["O", 0.6843, 0.356, 0.9641], ["O", 0.8868, 0.814, 0.7273], ["Ga", 0.6139, 0.0098, 0.8355], ["O", 0.4169, 0.4916, 0.8761], ["Ga", 0.4342, 0.1388, 0.7303], ["O", 0.7428, 0.5392, 0.9164], ["N", 0.5178, 0.5097, 0.6386], ["Ga", 0.2094, 0.0177, 0.6651], ["Si", 0.6483, 0.9987, 0.6487], ["O", 0.6858, 0.8854, 0.7393], ["Ga", 0.9502, 0.2915, 0.9407], ["Si", 0.2421, 0.0714, 0.8424], ["Si", 0.4657, 0.9535, 0.7002], ["Si", 0.0579, 0.5553, 0.7142], ["Ga", 0.2474, 0.7979, 0.8484], ["N", 0.653, 0.9335, 0.8012], ["O", 0.7795, 0.4684, 0.8121], ["O", 0.3529, 0.6768, 0.9636], ["Si", 0.7742, 0.3367, 0.7406], ["O", 0.5154, 0.8042, 0.9065], ["O", 0.1616, 0.823, 0.9641], ["O", 0.798, 0.1351, 0.635], ["O", 0.8871, 0.4319, 0.8532], ["O", 0.6323, 0.6485, 0.7924], ["O", 0.3293, 0.6573, 0.636], ["Ga", 0.9082, 0.1722, 0.8836], ["O", 0.1566, 0.3374, 0.7364], ["O", 0.7855, 0.5966, 0.689], ["O", 0.7951, 0.2093, 0.7601], ["O", 0.4356, 0.8331, 0.8438], ["O", 0.6766, 0.3566, 0.6364], ["O", 0.7439, 0.0238, 0.867], ["O", 0.197, 0.5886, 0.7333], ["O", 0.3324, 0.4981, 0.6945], ["O", 0.2036, 0.7238, 0.9153], ["O", 0.8431, 0.6744, 0.6335], ["O", 0.3567, 0.7908, 0.6905], ["Si", 0.0475, 0.4034, 0.6562], ["O", 0.6543, 0.8573, 0.636], ["Ga", 0.6606, 0.4776, 0.7834], ["O", 0.5349, 0.4916, 0.9609], ["Ga", 0.0455, 0.4571, 0.8799], ["N", 0.3079, 0.1735, 0.9628], ["O", 0.4914, 0.9851, 0.7366], ["O", 0.174, 0.4592, 0.9118], ["O", 0.9654, 0.0809, 0.743], ["O", 0.8262, 0.6775, 0.9652], ["Ga", 0.4327, 0.52, 0.7865], ["Ga", 0.4001, 0.645, 0.8524], ["Ga", 0.8306, 0.8395, 0.9492], ["O", 0.3782, 0.0444, 0.6936], ["O", 0.0392, 0.4033, 0.7983], ["O", 0.6384, 0.1937, 0.8367], ["O", 0.0755, 0.9933, 0.8517], ["N", 0.0786, 0.3038, 0.8619], ["N", 0.4628, 0.357, 0.7922], ["Ga", 0.3746, 0.5197, 0.6565], ["O", 0.0098, 0.0214, 0.6358], ["O", 0.3122, 0.984, 0.8569], ["Si", 0.169, 0.8424, 0.929], ["O", 0.2452, 0.2099, 0.9113], ["Si", 0.9299, 0.7372, 0.7012], ["Si", 0.8379, 0.9342, 0.7243], ["Si", 0.8512, 0.6929, 0.9011], ["O", 0.6185, 0.0123, 0.683], ["O", 0.5187, 0.2944, 0.9197], ["O", 0.2677, 0.076, 0.8069], ["O", 0.1612, 0.1442, 0.6868]]}, "definitions": "The barrier for holes is the channel's valence edge less the insulator's, and that for electrons is the insulator's conduction edge less the channel's. By our own rule, the glass's valence edge passes over one filled level for every 20 anions, which in oxides usually puts it 0.2 to 0.7 eV under the highest, and with nitrogen can put it further. Its conduction edge passes over up to as many empty levels that are spread over fewer than ten atoms.", "run_times": ["r²SCAN and HSE06 on the channel's crystal (8 atoms): 8 s on 16 vCPUs (Intel Xeon).", "melt, quench and vibrations of the glass with PET-MAD, 6 runs (118 atoms): 1,770 to 1,941 s each on 4 vCPUs (Intel Xeon).", "r²SCAN relaxation of the glass in the DFT code, 6 runs (118 atoms): 139 to 835 s each on 16 vCPUs (AMD EPYC).", "levels of the glass in the DFT code, once with HSE06 and twice with dielectric-dependent PBE0, 6 runs (118 atoms): 294 to 612 s each on 16 vCPUs (AMD EPYC).", "melt and quench of the insulator on the channel with PET-MAD, 10 runs (292 atoms): 551 to 3,168 s each on 16 vCPUs (AMD EPYC, Intel Xeon).", "r²SCAN relaxation of the stack in the DFT code, 10 runs (388 atoms): 219 to 612 s each on 16 vCPUs (Intel Xeon)."]}